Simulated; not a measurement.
{"formula": "Sn2P2S6", "space_group": "Pc", "property": "dielectric response", "method": {"name": "r²SCAN perturbation theory, at 0 K", "program": "dft", "known_error": "In our tests against measurements, in r²SCAN, electronic permittivities of main-group and closed-shell compounds were typically 4% too high (65 crystals), and static ones from 20 to 40 were 16% off (20, mostly measured at room temperature)."}, "notes": ["The indices and the reflectance, at normal incidence, hold well below the gap and above the vibrations, and the polarisability is by Clausius and Mossotti's relation. A single permittivity is a mean over directions, and the single index and the reflectance follow from the mean electronic permittivity. The principal indices are listed lowest first, and the birefringence is their spread.", "Tensors have x along a and y in the plane of a and b, and a Born tensor is that of the atom at its site's listed position, with a row for each direction of the field. An element's sites are numbered in the structure's order.", "The listed frequencies are harmonic, at Γ and transverse, with each degenerate set given once. Stability away from Γ wasn't calculated.", "The static permittivity is for a cell that keeps its shape, so it leaves out any part from a piezoelectric strain.", "The values leave out spin–orbit coupling.", "The remaining notes are on the crystal's structure and ground state.", "The gap in r²SCAN is typically 20 to 30% too narrow, by our tests."], "caution": "The crystal's structure or ground state is in some doubt; see the notes after the results.", "values": {"static_permittivity": 23.8, "electronic_permittivity": 6.51, "ionic_permittivity": 17.3, "refractive_index": 2.55, "principal_refractive_indices": [2.488, 2.508, 2.655], "birefringence": 0.167, "reflectance_below_the_gap": 0.191, "electronic_polarisability_Å3_per_formula_unit": 38.1, "static_permittivity_tensor": [[37.1, 0, 6.8], [0, 18.8, 0], [6.8, 0, 15.5]], "electronic_permittivity_tensor": [[6.92, 0, 0.31], [0, 6.29, 0], [0.31, 0, 6.32]], "born_charges_e": [{"site": "Sn1", "mean": 3.46, "tensor": [[3.21, -0.3, 0.73], [-0.3, 3.78, -0.56], [0.75, -0.92, 3.4]]}, {"site": "Sn2", "mean": 3.35, "tensor": [[4.41, 0.44, -0.43], [-0.04, 2.81, -0.29], [-0.18, -0.47, 2.85]]}, {"site": "P1", "mean": 2.07, "tensor": [[3.19, 0.56, -0.19], [0.77, 1.89, 1.22], [-0.09, 0.03, 1.13]]}, {"site": "P2", "mean": 2.03, "tensor": [[1.64, 0.48, 0.44], [1.03, 1.23, 0.22], [-0.15, 1.06, 3.23]]}, {"site": "S1", "mean": -1.7, "tensor": [[-1.25, 0.43, 0.23], [0.79, -1.7, 0.23], [0.42, 0.37, -2.17]]}, {"site": "S2", "mean": -1.85, "tensor": [[-2.47, 0.06, 0.66], [0.25, -2.37, 0.02], [0.41, -0.13, -0.71]]}, {"site": "S3", "mean": -1.92, "tensor": [[-2.13, -0.76, 0.02], [-0.61, -1.41, 0.4], [0.23, -0.05, -2.22]]}, {"site": "S4", "mean": -1.93, "tensor": [[-1.94, 0.51, -0.69], [0.69, -1.22, -0.22], [-0.81, -0.61, -2.62]]}, {"site": "S5", "mean": -1.8, "tensor": [[-1.81, 0.26, -0.22], [0.44, -2.17, -0.77], [-0.08, -0.41, -1.42]]}, {"site": "S6", "mean": -1.72, "tensor": [[-2.85, 0.12, -0.55], [0.17, -0.84, -0.29], [-0.5, -0.1, -1.48]]}], "infrared_active_frequencies_cm-1": [32, 42, 46, 51, 55, 57, 65, 65, 67, 78, 84, 86, 89, 95, 97, 111, 115, 127, 128, 129, 132, 138, 152, 160, 164, 176, 176, 190, 196, 200, 206, 212, 219, 221, 232, 250, 252, 263, 272, 277, 280, 286, 293, 375, 376, 438, 440, 539, 541, 553, 556, 561, 564, 576, 579, 591, 609], "permittivity_that_each_adds": [4.75, 0.53, 1.0, 0.37, 0.24, 0.61, 0.69, 0.97, 0.1, 2.29, 1.22, 1.43, 0.15, 0.13, 0.14, 0.01, 0.17, 0.12, 0.01, 0.49, 0.22, 0.24, 0.01, 0.0, 0.08, 0.01, 0.0, 0.01, 0.01, 0.1, 0.0, 0.08, 0.01, 0.28, 0.0, 0.01, 0.01, 0.13, 0.08, 0.06, 0.06, 0.01, 0.0, 0.0, 0.0, 0.01, 0.03, 0.04, 0.0, 0.02, 0.01, 0.09, 0.06, 0.05, 0.02, 0.1, 0.01], "other_optical_frequencies_cm-1": [], "highest_polar_longitudinal_frequency_cm-1": 612}, "measured": ["Measured: refractive index 2.8 (single crystal, at 1313 nm).", "Measured: static permittivity 230 (ferroelectric, single crystal, along x-axis, 298 K, eps11, at 1 kHz, nominally pure yellow crystal).", "Measured: static permittivity 300 (ferroelectric, single crystal, along x-axis, 298 K, eps11, at 1 kHz, brown crystal)."], "structure": {"cell": {"a": 6.601, "b": 7.577, "c": 11.885, "beta": 123.88}, "sites": [["Sn", "2a", 0, 0.1042, 0], ["Sn", "2a", 0.4599, 0.3623, 0.5175], ["P", "2a", 0.08, 0.3628, 0.6414], ["P", "2a", 0.3289, 0.1435, 0.7708], ["S", "2a", 0.101, 0.0527, 0.2494], ["S", "2a", 0.3121, 0.4507, 0.1524], ["S", "2a", 0.4889, 0.0681, 0.6723], ["S", "2a", 0.5569, 0.2309, 0.9612], ["S", "2a", 0.8575, 0.2513, 0.4562], ["S", "2a", 0.905, 0.4525, 0.726]], "relaxed_in": "r²SCAN", "starting_structure": "a measured one from the Crystallography Open Database"}, "ground_state": {"method": "r²SCAN", "program": "dft", "energy_above_hull_meV_per_atom": 0, "magnetic_order": "none"}, "notes_on_the_results": {"notes": ["Light that passes straight through the layers has indices of 2.488 and 2.655, which differ by 0.167.", "For a field straight across the layers the static permittivity is 18.8. Of the 17.3 that the ions add to the mean permittivity, 4.75 comes from the vibration at 32 cm⁻¹ (kinetic energy 79% Sn and 17% S), 2.29 from that at 78 cm⁻¹ (57% S and 38% Sn) and 1.43 from that at 86 cm⁻¹ (47% S and 44% Sn). The polar vibrations' mean frequency, weighted by what each adds and taken over inverse squares, is 49 cm⁻¹.", "The lowest optical vibration's kinetic energy is 79% Sn and 17% S, and the highest one's 64% P and 35% S.", "The remaining notes are on the crystal's structure and ground state.", "Its volume ends 8% larger than in the measured structure from which it began, which is beyond the usual error."]}, "run_times": {"this_property": ["r²SCAN DFPT Γ-point phonons, permittivity and Born charges with their ground state (20 atoms, 36 k-points, further k-points of its own for the field's response): 2.0 min on 16 vCPUs (AMD EPYC).", "r²SCAN DFPT Γ-point phonons with their ground state (20 atoms, 120 k-points): 4.2 min on 16 vCPUs (AMD EPYC).", "Together these used 99 vCPU-minutes."]}}